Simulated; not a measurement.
{"formula": "Ba6AsSe2Br3", "space_group": "C2/m", "property": "plasma frequency and Fermi velocity", "method": {"name": "r²SCAN+rVV10", "program": "The DFT code and BoltzTraP2 26.3.1", "known_error": "In our tests on 28 metals, its plasma frequencies missed the measured ones by 13% in the median and were mostly too high, most of all in the magnets Fe and FeSn, at 1.7 and 2.6 times the measured."}, "notes": ["BoltzTraP2 interpolated the bands from 1098 irreducible k-points. The sums over the Fermi surface are at 300 K, without spin–orbit coupling. The plasma frequency is Drude's, unscreened. All electrons are taken to have one mean free path λ, which isn't calculated. Correlations that make electrons heavier are left out."], "values": {"plasma_frequency_eV": 3.17, "rms_fermi_velocity_1e5_m_per_s": 6.37, "resistivity_times_mean_free_path_1e-16_ohm_m2": 31.8, "lowest_plasma_frequency_eV": 3.06, "highest_plasma_frequency_eV": 3.25, "resistivity_times_mean_free_path_along_best_axis_1e-16_ohm_m2": 30.8, "resistivity_times_mean_free_path_along_worst_axis_1e-16_ohm_m2": 33.1}, "structure": {"cell": {"a": 8.114, "b": 14.046, "c": 8.074, "beta": 109.59}, "sites": [["Ba", "4i", 0.2521, 0, 0.7688], ["Ba", "8j", 0.2413, 0.1645, 0.2305], ["As", "2a", 0, 0, 0], ["Se", "4g", 0, 0.3334, 0], ["Br", "2d", 0, 0.5, 0.5], ["Br", "4h", 0, 0.1674, 0.5]], "relaxed_in": "r²SCAN+rVV10", "starting_structure": "a calculated one from the Alexandria database"}, "ground_state": {"method": "r²SCAN+rVV10", "program": "dft", "energy_above_hull_meV_per_atom": 0, "magnetic_order": "none"}, "notes_on_the_results": {"notes": ["The plasma frequency is 3.25 eV along b, 3.21 at 17° from a and 3.06 at 17° from the normal to the ab plane, with a root mean square of 3.17. On their own k-mesh, these sums have 0.34 states per eV and atom at the Fermi level.", "The resistivity times λ is 30.8 × 10⁻¹⁶ Ω m² along b, 31.5 at 18° from a and 33.1 at 18° from the normal to the ab plane, with a harmonic mean of 31.8."]}, "run_times": {"this_property": ["r²SCAN+rVV10 single point with band energies, 7 runs (12 atoms, 5×5×5 k-mesh): from 15 s (bands at 63 k-points) to 80 s (bands at 1,098 k-points) on 16 vCPUs, summing to 4.9 min.", "BoltzTraP2, band interpolation and Boltzmann transport, 4 runs (12 atoms, 5 bands): from 2 s (63 irreducible k-points) to 5 s (1,098 irreducible k-points) on 4 vCPUs (AMD EPYC), summing to 12 s.", "Together these used 79 vCPU-minutes."]}}